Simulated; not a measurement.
{"formula": "Ca2ScNi9", "space_group": "R-3m", "property": "relaxed structure and formation energy", "method": {"name": "r²SCAN", "program": "dft", "known_error": "On magnetic metals in our tests, it missed measured formation enthalpies by 0.08 eV per atom and volumes by 2% on average. Its competing phases and elements may have used any of our builds. Put on one zero, their energies agreed within 0.13 meV per atom in nine of ten, but about one magnetic run in fifty ended in another state."}, "notes": ["A learned potential took the relaxation's first steps, and DFT finished it. No distortion of lower symmetry was looked for, except any that an order of spins or orbitals brings, so the crystal may be unstable against one.", "The hull is built from a list of measured and predicted phases of these elements, in the same method. Most of those were relaxed by a learned potential and then loosely by DFT, which in a few left the potential's cell as it was.", "In our tests the cohesive energies of 22 transition metals missed by 0.4 eV per atom on average, and a compound carries its elements' errors in proportion.", "The states at the Fermi level are averaged over about 0.1 eV.", "A label such as Ni1 counts that element's sites, in the structure's order.", "The formation energy is relative to fcc Ca, hcp Sc (ferromagnetic in r²SCAN, unlike the real metal; the moments lower that metal by about 40 meV per Sc atom) and ferromagnetic fcc Ni.", "Our list of phases has no other structure of this formula, so none was compared."], "caution": "Some of these results are doubtful; see the notes after them.", "structure": {"cell": {"a": 4.849, "c": 24.235}, "sites": [["Ca", "6c", 0, 0, 0.14], ["Sc", "3a", 0, 0, 0], ["Ni", "3b", 0, 0, 0.5], ["Ni", "6c", 0, 0, 0.3328], ["Ni", "18h", 0.166, 0.834, 0.4127]], "relaxed_in": "r²SCAN", "before_relaxation": {"source": "a calculated one from the Alexandria database", "space_group": "R-3m", "cell": {"a": 4.904, "c": 24.429}, "sites": [["Ca", "6c", 0, 0, 0.14], ["Sc", "3a", 0, 0, 0], ["Ni", "3b", 0, 0, 0.5], ["Ni", "6c", 0, 0, 0.3328], ["Ni", "18h", 0.166, 0.834, 0.4131]]}}, "values": {"formation_energy_eV_per_atom": -0.182, "energy_above_hull_meV_per_atom": 32, "cohesive_energy_eV_per_atom": 4.35, "band_gap_eV": 0.0, "states_at_fermi_level_per_eV_per_atom": 0.65, "unenhanced_sommerfeld_coefficient_mJ_per_K2_per_mol_of_atoms": 1.52, "density_g_per_cm3": 6.6, "volume_Å3_per_atom": 13.71, "magnetic_order": "ferromagnetic", "kind_of_order_is_decided_in_this_method": false, "net_moment_μB_per_formula_unit": 2.59, "dimensions_of_bonding": 3, "is_polar": false, "nearest_neighbours_Å": {"Ni–Ni": 2.37, "Sc–Ni": 2.8, "Ca–Ni": 2.84}, "neighbours": {"Ca": "12 Ni (6 at 2.84, 3 at 2.87 and 3 at 3.10 Å), 3 Ca at 3.08 Å and 1 Sc at 3.39 Å", "Sc": "18 Ni (6 at 2.80 and 12 at 3.09 Å) and 2 Ca at 3.39 Å", "Ni1": "6 Ni at 2.53 Å and 6 Ca at 2.87 Å [icosahedron]", "Ni2": "9 Ni (3 at 2.37, 3 at 2.39 and 3 at 2.80 Å) and 3 Sc at 2.80 Å", "Ni3": "7 Ni at 2.37 to 2.53 Å, 3 Ca (2 at 2.84 and 1 at 3.10 Å) and 2 Sc at 3.09 Å [icosahedron]"}, "lowest_mixture_of_other_formulas": [{"formula": "CaNi3", "space_group": "R-3m", "share_of_atoms": 0.5, "formation_energy_eV_per_atom": -0.115, "structure_is_from": "the Materials Project"}, {"formula": "CaSc2Ni9", "space_group": "R-3m", "share_of_atoms": 0.5, "formation_energy_eV_per_atom": -0.313, "structure_is_from": "OQMD"}], "energy_above_that_mixture_meV_per_atom": 32}, "notes_on_the_results": {"notes": ["The relaxed crystal is itself among the listed phases, one from Alexandria.", "The magnetic order is undecided, since the lowest states are too close to rank with confidence. DFT often gives a metal weak moments that the real one lacks, so this one's may not be real."]}, "run_times": {"relaxation_and_ground_state": ["The learned potential PET-OMat, first guess at the structure, which DFT may not use (12 atoms): 9 s on 4 vCPUs (Intel Xeon).", "r²SCAN single point, 9 runs (12 atoms): from 16 s (64 k-points, spin-polarised) to 68 s (242 k-points, spin-polarised, light settings) on 4 vCPUs (Intel Xeon), summing to 5.0 min.", "r²SCAN single point, 5 runs (spin-polarised): from 10 s (12 atoms, 500 k-points) to 28 s (24 atoms, 289 k-points) on 16 vCPUs (AMD EPYC), summing to 86 s.", "r²SCAN relaxation, 4 runs: from 14 s (12 atoms, 578 k-points, spin-polarised, 4 steps) to 47 s (24 atoms, 289 k-points, spin-polarised, 5 steps) on 16 vCPUs, summing to 1.8 min.", "r²SCAN single point with band energies (12 atoms, 578 k-points, bands at 154 k-points, spin-polarised): 22 s on 16 vCPUs (AMD EPYC).", "Together these used 77 vCPU-minutes."]}}